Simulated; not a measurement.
{"material": "amorphous Bi₆₃Nb₂₅Al₁₂ oxide", "family": "optical oxide films and glasses", "design": {"base": "Bi", "second": "Nb", "second_percent": 25, "third": "Al", "third_percent": 12, "fourth": null, "fourth_percent": 0}, "nominal_atomic_percent": {"Al": 4.36, "Bi": 22.91, "Nb": 9.09, "O": 63.64}, "method": "One cell of this glass, which learned potentials quenched from the melt and DFT then relaxed. One cell's values scatter about the glass's. Springs kept the hot anions from pairing. So fast a quench leaves more disorder than a real glass has, and the composition may really crystallise or unmix. VASP then calculated the cells in r²SCAN+rVV10 at one k-point, without spin. A cell counts as relaxed if no force is over 0.15 eV/Å. A learned potential proposes how the ions follow a strain or a field, and directions in which it slides are pinned. That can leave one cell's modulus a fifth too high. The moduli are Voigt's averages, an upper bound. Neighbours are counted within 1.32 times the cation's usual distance to its three nearest anions, and their means are over the cations. The mean bond length averages each kind of bond's median. The formation energy is from the elements' crystals and molecules, whose runs had their own cutoff and k-meshes, with no correction. The electrons' responses are plain r²SCAN's. ε∞ and the Born charges are from our DFT code, by perturbation theory on a 3×3×3 mesh, and the ions' part of κ from its r²SCAN+rVV10 forces at one k-point. For the charges and the ions' part, our DFT code first relaxed each cell's atoms and volume again, in r²SCAN+rVV10. ε∞, the other values and any relaxed structure shown are of the cells as VASP had relaxed them. The spectrum is VASP's, of independent electrons on a 2×2×2 mesh, with the empty bands raised by HSE06's shift. Tauc's line is fitted where α is 30,000 to 200,000 per cm, and no gap is given where it ends well below the cells' lowest transitions. The index is at 633 nm, from our DFT code's ε∞, with that spectrum's dispersion.", "check_against_measurements": {"summary": "Against measurements on dense films and bulk glasses of oxides and oxynitrides, this method's mean error, and its root-mean-square error in a change, were: density 1% low and 5% (45 cases); Young's modulus 18% low and 21% (29 cases); index 1% high and 3% (34 cases); dielectric constant κ 3% low and 37% (76 cases); Tauc gap 13% low and 23% (31 cases, and 1 with no value). Over amorphous materials of all sorts, they were 1% high and 2% for 50 bond lengths, and 1% high and 13% for 53 coordination numbers. No formation energy or thermal conductivity was compared. Those cases had ε∞, the Born charges and the forces from VASP, so the index and κ with our DFT code's haven't been compared with measurements.", "properties": {"density": {"bar": "met", "least_change_taken_as_resolved": "12%"}, "Young's modulus": {"bar": "missed, with an error in a change of 21% (23% among films), against a bar of 11% and 64% for predicting no change", "least_change_taken_as_resolved": "26%"}, "refractive index": {"bar": "missed, with an error in a change of 4.1% among films, against a bar of 3.5% and 19% for predicting no change", "least_change_taken_as_resolved": "7%"}, "dielectric constant κ": {"bar": "missed, with an error in a change of 37% (45% among films), against a bar of 15% and 90% for predicting no change", "least_change_taken_as_resolved": "57%"}, "Tauc gap": {"bar": "missed, with an error in a change of 23%, against a bar of 9% and 39% for predicting no change", "least_change_taken_as_resolved": "26%"}, "mean bond length": {"bar": "missed, with an error in a change of 2.7% among films, against a bar of 2% and 22% for predicting no change", "least_change_taken_as_resolved": "4%"}, "mean coordination number": {"bar": "missed, with an error in a change of 13% (15% among films), against a bar of 10% and 69% for predicting no change", "least_change_taken_as_resolved": "17%"}}}, "atoms_in_the_cell": {"Al": 4, "Bi": 23, "Nb": 9, "O": 63}, "density_g_per_cm3": 7.172, "youngs_modulus_gpa": 58.209, "mean_coordination": 5.389, "mean_bond_length_angstrom": 2.171, "formation_energy_ev_per_atom": -2.014, "static_dielectric_constant": 28.847, "refractive_index": 2.301, "tauc_gap_ev": 3.672, "bulk_modulus_gpa": 39.74, "shear_modulus_gpa": 23.174, "electronic_dielectric_constant": 4.964, "hse06_gap_between_levels_at_gamma_ev": 3.592, "failures": [], "structure_from_the_learned_potential": {"cubic_cell_side_angstrom": 11.674, "positions_angstrom": {"Al": [[9.872, 9.626, 0.436], [7.613, 2.772, 3.112], [10.627, 11.233, 5.162], [7.81, 7.391, 0.354]], "Bi": [[5.433, 1.985, 6.131], [4.984, 4.854, 7.992], [11.142, 9.006, 7.872], [2.595, 3.331, 2.516], [6.644, 4.604, 11.633], [7.387, 0.711, 11.57], [3.852, 7.554, 2.553], [9.319, 2.934, 5.843], [1.573, 9.339, 11.133], [10.445, 6.435, 10.431], [9.853, 2.994, 0.95], [5.942, 8.651, 5.437], [1.541, 3.342, 8.623], [5.175, 8.08, 10.458], [8.19, 6.198, 7.45], [2.708, 5.665, 11.583], [4.373, 0.325, 2.729], [3.521, 10.781, 8.81], [1.583, 9.031, 5.257], [7.541, 10.329, 8.231], [11.582, 5.822, 5.348], [8.451, 5.881, 3.101], [11.672, 0.623, 10.801]], "Nb": [[0.566, 11.496, 2.499], [7.522, 11.551, 4.927], [5.314, 4.613, 4.081], [7.929, 2.555, 9.075], [6.837, 9.664, 1.959], [0.215, 7.485, 2.106], [4.099, 2.383, 10.688], [0.87, 2.311, 5.211], [1.984, 6.855, 8.435]], "O": [[1.263, 11.307, 0.674], [4.169, 2.458, 3.553], [6.368, 10.482, 6.483], [9.07, 10.737, 5.726], [3.797, 5.08, 2.987], [9.408, 5.44, 5.918], [2.793, 7.284, 10.251], [9.423, 2.713, 7.997], [1.058, 5.747, 7.228], [5.539, 0.269, 4.512], [1.559, 5.199, 9.66], [6.231, 11.59, 1.81], [0.135, 6.345, 0.596], [8.072, 4.21, 10.002], [7.505, 7.976, 6.577], [9.639, 7.283, 8.419], [3.625, 3.338, 8.373], [11.441, 7.946, 6.001], [6.21, 2.411, 10.659], [4.379, 4.409, 10.724], [5.949, 6.283, 4.425], [11.217, 9.149, 1.526], [9.197, 3.663, 3.196], [1.243, 7.387, 3.756], [4.08, 1.893, 0.772], [7.479, 0.627, 9.095], [8.129, 1.118, 3.714], [0.296, 10.517, 6.004], [7.133, 9.71, 3.972], [10.73, 11.025, 3.424], [4.259, 0.856, 9.621], [1.712, 10.282, 3.308], [11.406, 3.584, 6.104], [1.554, 3.848, 4.281], [7.585, 7.837, 2.102], [1.693, 8.629, 7.734], [3.632, 9.83, 10.715], [3.672, 6.65, 7.711], [2.16, 2.557, 10.537], [7.465, 1.144, 6.326], [2.126, 7.807, 1.36], [2.025, 1.811, 6.452], [6.616, 3.093, 4.688], [0.226, 7.717, 9.568], [8.483, 5.722, 0.949], [9.147, 1.836, 10.785], [5.733, 9.783, 9.063], [1.284, 1.336, 3.434], [7.857, 2.335, 1.349], [6.946, 6.594, 10.684], [10.816, 1.294, 5.36], [4.939, 9.412, 2.303], [9.364, 8.058, 11.412], [10.568, 10.534, 10.809], [4.698, 4.274, 5.925], [1.419, 10.939, 9.575], [8.528, 10.395, 1.252], [4.581, 6.796, 0.737], [6.578, 4.272, 2.632], [10.522, 6.591, 3.054], [11.015, 1.231, 1.265], [6.571, 3.155, 7.833], [6.643, 8.952, 0.107]]}}, "structure_relaxed_by_dft": {"cubic_cell_side_angstrom": 11.61, "positions_angstrom": {"Al": [[9.83, 9.565, 0.435], [7.547, 2.758, 3.097], [10.566, 11.172, 5.119], [7.774, 7.331, 0.342]], "Bi": [[5.38, 2.007, 6.158], [4.971, 4.855, 8.03], [11.107, 9.022, 7.854], [2.536, 3.255, 2.433], [6.594, 4.549, 11.599], [7.338, 0.695, 11.502], [3.832, 7.462, 2.567], [9.228, 2.926, 5.792], [1.554, 9.312, 11.053], [10.401, 6.362, 10.362], [9.812, 3.003, 0.972], [5.86, 8.572, 5.425], [1.464, 3.403, 8.459], [5.136, 8.019, 10.394], [8.143, 6.117, 7.463], [2.673, 5.63, 11.553], [4.334, 0.322, 2.719], [3.53, 10.702, 8.709], [1.622, 8.994, 5.239], [7.528, 10.234, 8.182], [11.528, 5.799, 5.297], [8.375, 5.859, 3.123], [11.609, 0.654, 10.711]], "Nb": [[0.581, 11.421, 2.467], [7.46, 11.477, 4.921], [5.226, 4.575, 4.053], [7.922, 2.534, 9.037], [6.799, 9.602, 1.953], [0.225, 7.404, 2.105], [4.015, 2.392, 10.589], [0.844, 2.333, 5.164], [1.994, 6.828, 8.407]], "O": [[1.294, 11.256, 0.644], [4.135, 2.486, 3.558], [6.32, 10.438, 6.454], [9.024, 10.667, 5.724], [3.715, 5.053, 2.923], [9.321, 5.404, 5.853], [2.8, 7.239, 10.201], [9.413, 2.703, 7.96], [1.184, 5.605, 7.19], [5.478, 0.259, 4.522], [1.474, 5.212, 9.649], [6.217, 11.543, 1.821], [0.108, 6.218, 0.644], [8.089, 4.17, 9.992], [7.402, 7.908, 6.626], [9.61, 7.245, 8.385], [3.587, 3.327, 8.313], [11.411, 7.916, 5.989], [6.178, 2.402, 10.577], [4.366, 4.42, 10.587], [5.822, 6.29, 4.361], [11.179, 9.073, 1.514], [9.142, 3.64, 3.206], [1.27, 7.31, 3.751], [4.032, 1.932, 0.768], [7.479, 0.607, 9.052], [8.067, 1.115, 3.708], [0.318, 10.495, 5.973], [7.104, 9.621, 3.969], [10.682, 10.93, 3.391], [4.221, 0.873, 9.526], [1.742, 10.191, 3.259], [11.338, 3.568, 6.118], [1.393, 3.873, 4.151], [7.538, 7.773, 2.094], [1.711, 8.605, 7.694], [3.631, 9.793, 10.645], [3.713, 6.701, 7.706], [2.107, 2.589, 10.477], [7.43, 1.147, 6.316], [2.11, 7.67, 1.321], [2.031, 1.893, 6.417], [6.565, 3.098, 4.671], [0.257, 7.688, 9.512], [8.451, 5.664, 0.955], [9.149, 1.808, 10.746], [5.683, 9.72, 8.988], [1.328, 1.308, 3.411], [7.798, 2.35, 1.333], [6.927, 6.532, 10.596], [10.746, 1.304, 5.263], [4.908, 9.375, 2.307], [9.331, 7.997, 11.351], [10.525, 10.463, 10.733], [4.675, 4.268, 5.917], [1.393, 10.862, 9.46], [8.497, 10.343, 1.256], [4.59, 6.737, 0.728], [6.515, 4.262, 2.613], [10.467, 6.549, 3.105], [11.009, 1.232, 1.267], [6.576, 3.179, 7.783], [6.628, 8.899, 0.1]]}}, "run_times": ["r²SCAN response to a field in our DFT code, 8 runs (99 atoms): 32 to 41 s each on one H100.", "r²SCAN+rVV10 relaxation in our DFT code, 4 runs (99 atoms): 82 to 229 s each on 8 vCPUs (AMD EPYC, Intel Xeon).", "r²SCAN+rVV10 force constants in our DFT code, along moves proposed by the learned potential PET-MAD-S 1.6, 4 runs (99 atoms): 179 to 493 s each on 8 vCPUs (AMD EPYC, Intel Xeon)."]}